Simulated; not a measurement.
{"material": "YSn3", "structure_type": "space group Pm-3m", "space_group": "Pm-3m (221)", "method": "Plane-wave PAW DFT, on a perfect, fully ordered crystal. r²SCAN, PBEsol and RPBE each relaxed it at 0 K within its space group, and searched its primitive cell for a lower electronic or magnetic state. Each keeps its own lattice. The main method is r²SCAN, whose lattice and moments any further method takes, with no such search. Spin–orbit coupling is left out unless it's named. Each film or square line is a flawless single crystal at 295 K, with the bulk's bands, and with walls that are assumed to scatter every electron diffusely. Grain boundaries, liners, surface states and confinement are left out, so the narrowest widths only show that model's limit. It's solved in the relaxation-time approximation, in which each state takes the transport time of the nearest patch of the Fermi surface in the bulk's full Boltzmann solution for scattering by phonons. A mean is over 192 evenly spread orientations, as for long grains in series.", "lab_check": "This model passed its lab check on elemental metals' films. With diffuse faces the main method differed from 16 measured rises in resistivity of thin single-crystal films, of 6 elemental metals and nearly all from one laboratory, by 39% on average (12 too low), where our limit for passing is 50%, and gave about half of the one magnet's. It differed from 12 less certain values by a factor of 1.5 on average. An earlier study of this model missed a stricter limit on more films. Lines are unchecked. No compound has a firm check.", "conventional_cell_by_method": {"r²SCAN": {"a_A": 4.6965}, "PBEsol": {"a_A": 4.6454}, "RPBE": {"a_A": 4.7708}}, "primitive_cell_in_r²SCAN": {"vectors_A": [[4.6965, 0.0, 0.0], [0.0, 4.6965, 0.0], [0.0, 0.0, 4.6965]], "fractional_sites": [["Y", 0.0, 0.0, 0.0], ["Sn", 0.0, 0.5, 0.5], ["Sn", 0.5, 0.0, 0.5], ["Sn", 0.5, 0.5, 0.0]]}, "doubts": ["Some of these results are doubtful; see the notes after them."], "largest_difference_from_a_fuller_solution_on_the_Cartesian_axes_at_5_to_20_nm_percent": {"r²SCAN": 0.3, "PBEsol": 0.3, "RPBE": 0.2, "r²SCAN with spin–orbit coupling": 0.4}, "widths_nm": [2, 3, 4, 5, 7, 10, 15, 20, 30, 50], "mean_resistivity_uohm_cm": {"r²SCAN": {"bulk": 28.0, "film": [49.9, 42.8, 39.1, 36.8, 34.2, 32.2, 30.7, 30.0, 29.3, 28.8], "line": [72.6, 57.6, 50.0, 45.4, 40.2, 36.3, 33.4, 32.0, 30.6, 29.6]}, "PBEsol": {"bulk": 21.3, "film": [42.8, 36.0, 32.4, 30.2, 27.6, 25.6, 24.1, 23.3, 22.6, 22.1], "line": [65.9, 51.0, 43.5, 38.9, 33.7, 29.8, 26.8, 25.4, 23.9, 22.9]}, "RPBE": {"bulk": 26.0, "film": [49.1, 41.7, 37.8, 35.4, 32.6, 30.5, 28.9, 28.2, 27.4, 26.8], "line": [73.3, 57.5, 49.4, 44.6, 39.1, 34.9, 31.8, 30.3, 28.8, 27.7]}, "r²SCAN with spin–orbit coupling": {"bulk": 33.7, "film": [57.1, 49.4, 45.4, 43.0, 40.2, 38.1, 36.5, 35.8, 35.1, 34.5], "line": [81.0, 65.0, 56.9, 52.0, 46.5, 42.4, 39.3, 37.9, 36.4, 35.3]}}, "least_and_most_of_the_orientations_tried_in_r²SCAN_uohm_cm": {"film": {"5 nm": [35.1, 38.1], "10 nm": [31.4, 32.8], "20 nm": [29.7, 30.3]}, "line": {"5 nm": [43.9, 47.7], "10 nm": [35.6, 37.4], "20 nm": [31.7, 32.5]}}, "by_top_face_in_r²SCAN_uohm_cm": {"(001), with the current along [100]": {"film": {"5 nm": 38.1, "10 nm": 32.8, "20 nm": 30.3}, "line": {"5 nm": 47.7, "10 nm": 37.4, "20 nm": 32.5}}, "(001), with the current at right angles to [100]": {"film": {"5 nm": 38.1, "10 nm": 32.8, "20 nm": 30.3}, "line": {"5 nm": 47.7, "10 nm": 37.4, "20 nm": 32.5}}, "(110), with the current along [001]": {"film": {"5 nm": 37.6, "10 nm": 32.6, "20 nm": 30.2}, "line": {"5 nm": 47.4, "10 nm": 37.3, "20 nm": 32.4}}, "(110), with the current at right angles to [001]": {"film": {"5 nm": 35.1, "10 nm": 31.4, "20 nm": 29.7}, "line": {"5 nm": 44.7, "10 nm": 36.1, "20 nm": 31.9}}, "(111), with the current along [10-1]": {"film": {"5 nm": 35.8, "10 nm": 31.8, "20 nm": 29.8}, "line": {"5 nm": 44.8, "10 nm": 36.0, "20 nm": 31.9}}, "(111), with the current at right angles to [10-1]": {"film": {"5 nm": 35.8, "10 nm": 31.8, "20 nm": 29.8}, "line": {"5 nm": 44.7, "10 nm": 36.0, "20 nm": 31.8}}}, "mean_resistivity_of_a_10_nm_line": {"range_across_methods_as_percent_of_their_mean": 35.0, "over_copper's_in_the_same_functional": {"r²SCAN": 4.47, "PBEsol": 3.71, "RPBE": 4.02, "r²SCAN with spin–orbit coupling": 5.22}}, "mean_resistivity_of_a_5_nm_line": {"range_across_methods_as_percent_of_their_mean": 29.0, "over_copper's_in_the_same_functional": {"r²SCAN": 3.13, "PBEsol": 2.71, "RPBE": 2.89, "r²SCAN with spin–orbit coupling": 3.59}}, "notes_on_the_results": {"doubts": ["In r²SCAN, PBEsol, RPBE and r²SCAN with spin–orbit coupling the program warned that its phonons hadn't converged with their meshes."]}, "run_times": ["r²SCAN relaxation of the crystal, with a search for lower electronic states, in the DFT code (4 atoms): 20 s on 32 vCPUs (AMD EPYC).", "PBEsol relaxation of the crystal, with a search for lower electronic states, in the DFT code (4 atoms): 14 s on 32 vCPUs (AMD EPYC).", "RPBE relaxation of the crystal, with a search for lower electronic states, in the DFT code (4 atoms): 17 s on 32 vCPUs (AMD EPYC).", "r²SCAN phonons and phonon-limited resistivity, in the DFT code (4 atoms): 397 s on 32 vCPUs (Intel Xeon).", "PBEsol phonons and phonon-limited resistivity, in the DFT code (4 atoms): 303 s on 32 vCPUs (Intel Xeon).", "RPBE phonons and phonon-limited resistivity, in the DFT code (4 atoms): 100 s on 32 vCPUs (AMD EPYC).", "r²SCAN with spin–orbit coupling phonons and phonon-limited resistivity, in the DFT code (4 atoms): 880 s on 32 vCPUs (AMD EPYC)."]}